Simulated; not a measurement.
{"formula": "TbB2", "space_group": "P6/mmm", "property": "relaxed structure and ground state", "method": {"name": "r²SCAN+D4", "program": "our DFT code", "in_general": "The crystal is relaxed with density functional theory in our DFT code, a plane-wave PAW code, using r²SCAN+D4, with spin. That is r²SCAN, a meta-GGA functional, with the D4 correction for dispersion forces. DFT starts from a learned potential's guess (PET-MAD or PET-OMat) where that lies near the starting structure, and from the starting structure too where the guess goes far. A few collinear magnetic orders are tried wherever a moment survives, and the relaxation keeps the starting symmetry unless such an order lowers it. All this is at 0 K, for perfectly ordered crystals, without zero-point energy, spin–orbit coupling or a Hubbard U. D4 adds an attraction between pairs of atoms, whose strength goes by their elements, their numbers of neighbours and their estimated charges, and a term for triples. For many elements the pairs' strength can change abruptly with the number of neighbours, which put steps of up to 40 meV per atom in the energies of their measured crystals as we scaled the cells. Such steps turned up with Be, Na, Mg, K, Ca, Cr, Mn, Fe, Co, Ni, Rb, Sr, Tc, Ru, Pd, In, Sn, Cs, Ba, Eu, Re, Os, Tl and Pb, though seldom with some of them. Smaller ones, of up to about 7 meV per atom, also turned up with some of the other elements, most often Mo and W.", "caveats": ["Holding 4f in the core leaves false steps in formation energy. Beyond La's own error against measurement, our sesquioxides in plain r²SCAN are bound too weakly by 0.4 eV for each Pr, 0.25 for Nd and 0.1 for Sm, and too strongly by up to 0.1 for Tb to Er and 0.2 for Tm.", "The steps are smaller in alloys. The energy above competing phases mostly cancels these steps. A frozen 4f shell overstates the lanthanides' contraction. In our r²SCAN tests against measured cells, insulators' volumes were typically 2% too large with Pr or Nd and 1 to 2% too small with Dy to Tm, against 0.5% too large with Y, La or Lu.", "Our PAW files hold the 4f electrons of Tb in the core, as those of a trivalent ion, so its 4f moments and levels are left out unless a method treats that shell by name."]}, "notes": ["Tb is calculated as trivalent, with its 4f electrons held in the core, so their moment and levels are left out. Its PAW file is pslibrary's, regenerated by Quantum ESPRESSO 7.5's atomic code with an added f projector that was set by agreement with VASP.", "Holding 4f in the core leaves false steps in formation energy. Beyond La's own error against measurement, our sesquioxides in plain r²SCAN are bound too weakly by 0.4 eV for each Pr, 0.25 for Nd and 0.1 for Sm, and too strongly by up to 0.1 for Tb to Er and 0.2 for Tm. Gd's and Lu's, with 4f in the valence, are 0.15 and 0.2 too weak on that scale. The steps are smaller in alloys. The energy above competing phases mostly cancels these steps. A frozen 4f shell overstates the lanthanides' contraction. In our r²SCAN tests against measured cells, insulators' volumes were typically 2% too large with Pr or Nd and 1 to 2% too small with Dy to Tm, against 0.5% too large with Y, La or Lu."], "values": {"volume_Å3_per_atom": 12.17, "density_g_per_cm3": 8.21, "band_gap_eV": 0.0, "magnetic_order_without_4f_moments": "none"}, "structure": {"cell": {"a": 3.293, "c": 3.888}, "sites": [["Tb", "1a", 0, 0, 0], ["B", "2d", "1/3", "2/3", 0.5]], "relaxed_in": "r²SCAN+D4", "starting_structure": "a measured one from the Crystallography Open Database", "before_relaxation": {"space_group": "P6/mmm", "cell": {"a": 3.296, "c": 3.889}, "sites": [["Tb", "1a", 0, 0, 0], ["B", "2d", "1/3", "2/3", 0.5]]}}, "measured": ["Measured at an unlisted temperature: a = 3.296 Å and c = 3.889 Å (High Temperatures-High Pressures 22, 453, 1990; COD 1510844). The relaxed volume is 0.2% smaller."], "notes_on_the_results": {"notes": ["Relaxed TbB₂: space group P6/mmm, 3 atoms in the primitive cell, 12.17 Å³ per atom, 8.21 g/cm³", "Neighbours: Tb has 12 B at 2.72 Å and 6 Tb at 3.29 Å. B has 3 B at 1.90 Å and 6 Tb at 2.72 Å.", "Formation energy: −0.645 eV per atom, from hcp Tb (space group P6_3/mmc) and α-rhombohedral B (space group R-3m).", "Magnetism: no moments. No lower state came from starting with parallel spins. Tb's 4f moment is left out, since its 4f electrons are held in the core.", "Band gap (r²SCAN+D4): none, so it is a metal. The density of states at the Fermi level, averaged over about 0.1 eV, is 0.30 per eV per atom."]}, "run_times": {"this_calculation": ["Our DFT code, r²SCAN+D4 single point, 4 runs (3 atoms): from 3 s (294 k-points, spin-polarised) to 4 s (1,089 k-points, spin-polarised, light settings) on 4 vCPUs (AMD EPYC), summing to 13 s.", "Our DFT code, r²SCAN+D4 relaxation, 2 runs (3 atoms, 6 steps): 4 s (1,210 k-points) and 8 s (6,800 k-points) on 4 vCPUs (AMD EPYC).", "Our DFT code, r²SCAN+D4 single point with band energies (3 atoms, 1,440 k-points, bands at 414 k-points): 4 s on 4 vCPUs (AMD EPYC).", "Together these used 1.9 vCPU-minutes."]}}